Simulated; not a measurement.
{"formula": "Mg5CuGa4", "space_group": "P4/mmm", "property": "electric field gradients and quadrupole couplings", "method": {"name": "r²SCAN", "program": "dft", "known_error": "In our tests on 74 crystals, 83 quadrupole couplings of various elements lay typically 10% from the measured ones, and within 25% four times in five, though small ones can be far off."}, "notes": ["The gradients are for atoms at rest. Vzz is the tensor's principal value of largest size. A coupling is the size of eQVzz/h, for the isotope's tabulated quadrupole moment Q (Stone, IAEA, INDC(NDS)-0833, 2021). A site's number counts its element's sites in the structure's order."], "caution": "Some of these results are doubtful; see the notes after them.", "values": {"sites": {"Mg1": {"Vzz_1e21_V_per_m2": 0.19, "asymmetry": 0.0, "isotope": "25Mg", "quadrupole_coupling_size_MHz": 0.937, "highest_NQR_line_MHz": 0.281}, "Mg2": {"Vzz_1e21_V_per_m2": 0.15, "asymmetry": 0.0, "isotope": "25Mg", "quadrupole_coupling_size_MHz": 0.744, "highest_NQR_line_MHz": 0.223}, "Mg3": {"Vzz_1e21_V_per_m2": 0.21, "asymmetry": 0.0, "isotope": "25Mg", "quadrupole_coupling_size_MHz": 1.02, "highest_NQR_line_MHz": 0.306}, "Cu": {"Vzz_1e21_V_per_m2": 1.27, "asymmetry": 0.0, "Vzz_axis": "along c", "isotope": "63Cu", "quadrupole_coupling_size_MHz": 6.78, "highest_NQR_line_MHz": 3.39}, "Ga1": {"Vzz_1e21_V_per_m2": -2.29, "asymmetry": 0.0, "isotope": "69Ga", "quadrupole_coupling_size_MHz": 9.47, "highest_NQR_line_MHz": 4.73}, "Ga2": {"Vzz_1e21_V_per_m2": -2.19, "asymmetry": 0.0, "isotope": "69Ga", "quadrupole_coupling_size_MHz": 9.05, "highest_NQR_line_MHz": 4.53}}}, "structure": {"cell": {"a": 3.134, "c": 18.204}, "sites": [["Mg", "1a", 0, 0, 0], ["Mg", "2g", 0, 0, 0.2099], ["Mg", "2g", 0, 0, 0.4149], ["Cu", "1d", 0.5, 0.5, 0.5], ["Ga", "2h", 0.5, 0.5, 0.105], ["Ga", "2h", 0.5, 0.5, 0.3129]], "relaxed_in": "r²SCAN", "starting_structure": "a calculated one from the Alexandria database"}, "ground_state": {"method": "r²SCAN", "program": "dft", "energy_above_hull_meV_per_atom": 75, "magnetic_order": "none"}, "notes_on_the_results": {"notes": ["At Cu, a coarser mesh of k-points changes the gradient by 15%.", "By Löwdin's projections, Cu's d orbitals hold 9.85 electrons, and dxy + dx²−y² − (dxz + dyz)/2 − dz² is 0.00, with z along the axis of Vzz. These counts move charge from anions to cations, so they compare only between sites with like neighbours, and to about 0.03 electron. A positive imbalance makes Vzz more positive, but uneven p orbitals, which aren't counted, often outweigh it.", "At Mg1, Mg2, Mg3, Ga1 and Ga2, a coarser mesh of k-points may change the gradient by up to a quarter, or by 0.04 × 10²¹ V/m² where it is small.", "The remaining notes are on the crystal's structure and ground state.", "The crystal's relaxation moved far from the starting structure."]}, "run_times": {"this_property": ["r²SCAN single point with electric field gradients, 2 runs (10 atoms): 13 s (1,176 k-points) and 20 s (2,166 k-points) on 16 vCPUs (Intel Xeon).", "r²SCAN single point (10 atoms, 512 k-points): 34 s on 4 vCPUs (Intel Xeon).", "Together these used 11 vCPU-minutes."]}}